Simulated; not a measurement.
{"formula": "AgSbO(SeO3)2", "space_group": "Cmcm", "property": "Mössbauer parameters", "of": {"nucleus": "121Sb"}, "method": {"name": "r²SCAN+rVV10", "program": "dft", "known_error": "In our tests its isomer shifts missed 16 measured ones by 0.5 mm/s on average, and its quadrupole couplings missed 83 measured ones of various elements, three of them Sb's, by 10% in the median."}, "notes": ["The parameters are for atoms at rest. Velocities are for the γ ray of 37.13 keV. The coupling is eQVzz, for the ground level's tabulated quadrupole moment Q of −543 mb (Stone, IAEA, INDC(NDS)-0833, 2021).", "The isomer shift is against InSb, from the density at the nucleus by a straight line that is fitted to the measured shifts of 16 sites. In our tests that line put InSb itself at +0.47 mm/s, and not at zero. How well it ranks similar crystals hasn't been tested.", "Spin–orbit coupling is left out, which can move the gradients at and beside Sb. In our tests it moved some heavy elements' by next to nothing, and Bi's in Bi₂Se₃ by over half.", "The remaining notes are on the crystal's structure and ground state.", "r²SCAN+rVV10 puts Cu's and Ag's filled d levels too high, so such a compound's gap is typically 0.8 to 1.5 eV too narrow, and can close."], "structure": {"cell": {"a": 10.713, "b": 7.802, "c": 7.149}, "sites": [["Ag", "4a", 0, 0, 0], ["Sb", "4b", 0, 0.5, 0], ["Se", "8g", 0.2122, 0.2418, 0.25], ["O", "4c", 0, 0.5945, 0.25], ["O", "8g", 0.1516, 0.046, 0.25], ["O", "16h", 0.1305, 0.3252, 0.056]], "relaxed_in": "r²SCAN+rVV10", "starting_structure": "a guess, made by putting other elements into another crystal's structure, and relaxing or resizing it with learned potentials"}, "values": {"sites": {"Sb": {"isomer_shift_mm_per_s": 8.51, "quadrupole_coupling_mm_per_s": 5.2, "Vzz_1e21_V_per_m2": -11.9, "asymmetry": 0.13, "Vzz_axis": "at 14° to its shortest bond (to O)"}}}, "ground_state": {"method": "r²SCAN+rVV10", "program": "dft", "energy_above_hull_meV_per_atom": 0, "magnetic_order": "none"}, "notes_on_the_results": {"notes": ["By Löwdin's projections, Sb's valence shell holds 0.97 s and 1.75 p electrons, of which the p orbital along the axis of Vzz holds 0.58 electrons, and the two across it 0.58 each on average. These counts move charge from anions to cations, so they compare only between sites with like neighbours, and to about 0.03 electron. In our tests an imbalance of under 0.2 electron followed the gradient poorly. In a few test crystals an s electron was worth about −19 mm/s of shift, and a p electron +1."]}, "run_times": {"this_property": ["r²SCAN+rVV10 single point with electric field gradients (22 atoms, 144 k-points): 11 s on 16 vCPUs (AMD EPYC).", "r²SCAN+rVV10 single point (22 atoms, 144 k-points): 18 s on 16 vCPUs (AMD EPYC).", "Together these used 7.7 vCPU-minutes."]}}